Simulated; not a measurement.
{"formula": "Hf2NiRuSb2", "space_group": "I-42d", "property": "relaxed structure and formation energy", "method": {"name": "r²SCAN", "program": "dft", "known_error": "On compounds other than oxides and halides in our tests, it missed measured formation enthalpies by 0.06 eV per atom and volumes by 1.6% on average. Its competing phases and elements may have used one too. Put on one zero, their energies agreed within 0.13 meV per atom in nine of ten, but about one magnetic run in fifty ended in another state."}, "notes": ["A learned potential took the relaxation's first steps, and DFT finished it. No distortion of lower symmetry was looked for, except any that an order of spins or orbitals brings, so the crystal may be unstable against one.", "The values with spin–orbit coupling rest on a further run, with no atom moved. All the others leave it out.", "The hull is built from a list of measured and predicted phases of these elements, in the same method. Most of those were relaxed by a learned potential and then loosely by DFT, which in a few left the potential's cell as it was.", "In our tests the cohesive energies of 22 transition metals missed by 0.4 eV per atom on average, and a compound carries its elements' errors in proportion.", "Our list of phases has no other structure of this formula, so none was compared."], "caution": "Some of these results are doubtful; see the notes after them.", "values": {"formation_energy_eV_per_atom": -0.765, "energy_above_hull_meV_per_atom": 0, "cohesive_energy_eV_per_atom": 5.56, "band_gap_eV": 0.58, "gap_is_direct": false, "least_direct_gap_eV": 0.88, "density_g_per_cm3": 10.7, "volume_Å3_per_atom": 19.67, "magnetic_order": "none", "formation_energy_with_spin_orbit_eV_per_atom": -0.762, "band_gap_with_spin_orbit_eV": 0.58, "least_direct_gap_with_spin_orbit_eV": 0.87, "dimensions_of_bonding": 3, "is_polar": false, "nearest_neighbours_Å": {"Ni–Sb": 2.66, "Hf–Ni": 2.67, "Hf–Ru": 2.68}, "neighbours": {"Hf": "2 Ni at 2.67 Å, 2 Ru at 2.68 Å and 6 Sb (1 at 3.05, 4 at 3.09 and 1 at 3.14 Å)", "Ni": "4 Sb at 2.66 Å and 4 Hf at 2.67 Å", "Ru": "4 Hf at 2.68 Å and 4 Sb at 2.69 Å", "Sb": "2 Ni at 2.66 Å, 2 Ru at 2.69 Å and 6 Hf (1 at 3.05, 4 at 3.09 and 1 at 3.14 Å)"}, "lowest_mixture_of_other_formulas": [{"formula": "Hf3Ni4Sb4", "space_group": "I-42m", "share_of_atoms": 0.458, "formation_energy_eV_per_atom": -0.67, "structure_is_from": "OQMD"}, {"formula": "Hf2Ru3Sb2", "space_group": "R3m", "share_of_atoms": 0.292, "formation_energy_eV_per_atom": -0.672, "structure_is_from": "OQMD"}, {"formula": "HfSb", "space_group": "Cmcm", "share_of_atoms": 0.167, "formation_energy_eV_per_atom": -0.624, "structure_is_from": "the Materials Project"}, {"formula": "HfRu", "space_group": "Pm-3m", "share_of_atoms": 0.083, "formation_energy_eV_per_atom": -0.864, "structure_is_from": "the Materials Project"}], "energy_above_that_mixture_meV_per_atom": -86}, "structure": {"cell": {"a": 6.184, "c": 12.343}, "sites": [["Hf", "8d", 0.2479, 0.25, 0.125], ["Ni", "4a", 0, 0, 0], ["Ru", "4b", 0, 0, 0.5], ["Sb", "8d", 0.7551, 0.25, 0.125]], "relaxed_in": "r²SCAN", "before_relaxation": {"source": "a calculated one from the Open Quantum Materials Database", "space_group": "I-42d", "cell": {"a": 6.213, "c": 12.393}, "sites": [["Hf", "8d", 0.2491, 0.25, 0.125], ["Ni", "4a", 0, 0, 0], ["Ru", "4b", 0, 0, 0.5], ["Sb", "8d", 0.7563, 0.25, 0.125]]}}, "notes_on_the_results": {"notes": ["With a gap as narrow as this crystal's, r²SCAN can put the wrong valley lowest, as it does in Ge.", "The formation energy is relative to hcp Hf, ferromagnetic fcc Ni, hcp Ru and rhombohedral Sb.", "The relaxed crystal is itself among the listed phases, one from OQMD.", "No moments survive from a start with parallel spins.", "The band gap is indirect, from Γ to a point near k = (0, 0, 0.78). The least direct gap lies at Γ. Here k is in the reciprocal axes of the conventional cell.", "Without spin–orbit coupling, a narrow gap in r²SCAN of a compound of Sb, Te, Hg or Tl can be too wide as well as too narrow."]}, "run_times": {"relaxation_and_ground_state": ["The learned potential PET-OMat, first guess at the structure, which DFT may not use (12 atoms): 8 s on 4 vCPUs (Intel Xeon).", "r²SCAN single point, 4 runs (12 atoms): from 31 s (6×6×6 k-mesh) to 70 s (36 k-points, spin-polarised) on 4 vCPUs (AMD EPYC), summing to 3.1 min.", "r²SCAN relaxation (12 atoms, 75 k-points, 4 steps): 49 s on 4 vCPUs (AMD EPYC).", "r²SCAN single point with band energies, 2 runs (12 atoms, 5×5×5 k-mesh): 36 s (bands at 9 k-points) and 49 s (bands at 61 k-points) on 4 vCPUs (AMD EPYC).", "r²SCAN+SOC single point with band energies (12 atoms, 75 k-points, bands at 11 k-points): 33 s on 16 vCPUs (AMD EPYC).", "Together these used 31 vCPU-minutes."]}}